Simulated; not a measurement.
{"formula": "Pd3Au3In", "space_group": "R-3m", "property": "orbital make-up of the electronic states", "method": {"name": "r²SCAN, with Löwdin's projections of the states", "program": "our DFT code", "known_error": "In our tests on 61 crystals, our DFT code and VASP agreed within 0.05 eV on a centre and 1 point on a share nine times in ten, but another choice of orbitals often changes a share by 10 to 60% of itself, and typically moves a centre by 0.1 eV, or by 0.3 for an early metal's d and 0.7 for a metal's p."}, "notes": ["Our DFT code projects the states on free atoms' orbitals, made orthogonal by Löwdin's method, and our own script averages over energy, so counts and shares are approximate.", "A shell's centre is the mean energy of the middle 80% of its filled states, over all its element's atoms, and its marks are the means around their 10% and 90% points. Its count includes its share of the bonds, so a formally empty shell has one too.", "Energies are from the Fermi level, and states are counted down to −12 eV, or −17 for In 5s and In 5p. A shell may have gaps between its marks, so its centre is a mean and needn't be a level. Weight in a distant band can pull a mark far out, and the centre too.", "Densities of states are of both spins, and are converged to about 5%, except beside narrow peaks and in dips. Those at the Fermi level are averaged over about 0.1 eV, so beside a steep edge they take in its tail.", "The rest of the states lies in shells that aren't named, such as most elements' outer s, or in no orbital, as between the atoms. Most metals' empty p shells aren't projected on, so their neighbours' counts and shares take in part of that weight.", "These states are calculated without spin–orbit coupling, which would split Au 5d and In 5p."], "values": {"filled_shells": {"Pd 4d": {"electrons_per_atom": 9.4, "centre_eV": -2.6, "lower_mark_eV": -5.0, "upper_mark_eV": -1.1}, "Au 5d": {"electrons_per_atom": 9.7, "centre_eV": -3.81, "lower_mark_eV": -5.3, "upper_mark_eV": -1.6}, "In 5s": {"electrons_per_atom": 1.3, "centre_eV": -5.68, "lower_mark_eV": -7.8, "upper_mark_eV": -0.9}, "In 5p": {"electrons_per_atom": 1.9, "centre_eV": -3.82, "lower_mark_eV": -6.0, "upper_mark_eV": -0.9}}, "states_at_the_fermi_level_per_eV_per_atom": 0.27, "mean_states_per_eV_per_atom_in_ranges_from_the_fermi_level": {"−1.5 to 0 eV": 0.81, "−0.3 to 0 eV": 0.31, "0 to 0.3 eV": 0.25, "0 to 1.5 eV": 0.29}, "shares_at_the_fermi_level_percent": {"Pd 4d": 39, "In 5p": 15, "Au 5d": 13, "In 5s": 5, "the rest": 29}, "states_at_the_fermi_level_per_eV_per_atom_of_its_element": {"Pd 4d": 0.24, "Au 5d": 0.081, "In 5s": 0.095, "In 5p": 0.28}}, "structure": {"cell": {"a": 8.956, "c": 5.497}, "sites": [["Pd", "9d", 0.5, 0, 0.5], ["Au", "9e", 0.5, 0, 0], ["In", "3a", 0, 0, 0]], "relaxed_in": "r²SCAN", "starting_structure": "a calculated one from the Alexandria database"}, "ground_state": {"method": "r²SCAN", "program": "our DFT code", "energy_above_hull_meV_per_atom": 95, "magnetic_order": "none"}, "notes_on_the_results": {"notes": ["Within 1.5 eV of the Fermi level the density of states, per eV and atom and averaged over about 0.1 eV, is highest (2.39) at the lower end of that range. Within 1.5 eV of the Fermi level it is lowest (0.25) at +1.15 eV."]}, "run_times": {"this_property": ["Our DFT code, r²SCAN single point with density of states (7 atoms, 8×8×8 k-mesh, 15×15×15 k-mesh for the density of states): 18 s on 16 vCPUs (AMD EPYC)."]}}